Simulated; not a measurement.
{"formula": "CsRbSrI4", "space_group": "I4mm", "property": "effective masses", "method": {"name": "r²SCAN+rVV10 without spin–orbit coupling or phonons, as the bare bands' conductivity masses, averaged over each edge's carriers at 300 K", "program": "The DFT code and BoltzTraP2 26.3.1", "known_error": "In our tests against HSE06 with spin–orbit coupling, r²SCAN's mean masses were 8% off for the electrons of 12 semiconductors and 13% off for the holes of nine, which were mostly too light."}, "notes": ["A carrier's mass is the harmonic mean over directions.", "The distance to the next band is the least at one k-point, among the states within 0.1 eV of the edge.", "Spin–orbit coupling on its heavy atoms can change the masses markedly.", "Coordinates of k are in the reciprocal axes of the conventional cell.", "The remaining notes are on the crystal's structure and ground state.", "The gap of a halide in r²SCAN+rVV10 is typically 25 to 35% too narrow, by our tests.", "With spin–orbit coupling a gap in r²SCAN+rVV10 is usually too narrow, so it needn't be nearer the real one than the gap without."], "caution": "Some of these results are doubtful; see the notes after them.", "values": {"electron_mass_mₑ": 0.42, "electron_masses_by_direction_mₑ": {"in the ab plane": 0.38, "along c": 0.57}, "electron_density_of_states_mass_mₑ": 0.46, "effective_density_of_conduction_states_at_300_K_per_cm3": 7.8e+18, "conduction_bottom_at": "Γ", "distance_to_the_next_conduction_band_eV": 0.01, "hole_mass_mₑ": 2.8, "hole_masses_by_direction_mₑ": {"in the ab plane": 3.6, "along c": 1.9}, "hole_density_of_states_mass_mₑ": 4.0, "effective_density_of_valence_states_at_300_K_per_cm3": 2e+20, "valence_top_at": "zone-boundary point k = (0.5, 0.5, 0)", "distance_to_the_next_valence_band_eV": 0.0}, "structure": {"cell": {"a": 6.289, "c": 18.83}, "sites": [["Cs", "2a", 0, 0, 0], ["Rb", "2a", 0, 0, 0.2723], ["Sr", "2a", 0, 0, 0.6343], ["I", "2a", 0, 0, 0.4633], ["I", "2a", 0, 0, 0.8049], ["I", "4b", 0, 0.5, 0.1395]], "relaxed_in": "r²SCAN+rVV10", "starting_structure": "a calculated one from the Alexandria database"}, "ground_state": {"method": "r²SCAN+rVV10", "program": "dft", "energy_above_hull_meV_per_atom": 72, "magnetic_order": "none"}, "notes_on_the_results": {"notes": ["With spin–orbit coupling the valence top is at Γ, so the holes' masses may differ from these."]}, "run_times": {"this_property": ["r²SCAN+rVV10 single point with band energies, 2 runs (7 atoms, 32 k-points): 22 s (bands at 20 k-points) and 58 s (bands at 52 k-points) on 4 vCPUs (Intel Xeon).", "r²SCAN+rVV10 single point with band energies, 4 runs (7 atoms, 32 k-points): from 23 s (bands at 180 k-points) to 29 s (bands at 320 k-points) on 16 vCPUs (Intel Xeon), summing to 1.8 min.", "BoltzTraP2, band interpolation and Boltzmann transport (7 atoms, 7 bands, 348 irreducible k-points): 13 s on 4 vCPUs (AMD EPYC).", "Together these used 34 vCPU-minutes."]}}